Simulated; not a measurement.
{"formula": "Li5PaSe5", "space_group": "C2/m", "property": "orbital make-up of the electronic states", "method": {"name": "r²SCAN, with Löwdin's projections of the states", "program": "our DFT code", "known_error": "In our tests on 61 crystals, our DFT code and VASP agreed within 0.05 eV on a centre and 1 point on a share nine times in ten, but another choice of orbitals often changes a share by 10 to 60% of itself, and typically moves a centre by 0.1 eV, or by 0.3 for an early metal's d and 0.7 for a metal's p."}, "notes": ["Our DFT code projects the states on free atoms' orbitals, made orthogonal by Löwdin's method, and our own script averages over energy, so counts and shares are approximate.", "A shell's centre is the mean energy of the middle 80% of its filled states, over all its element's atoms, and its marks are the means around their 10% and 90% points. Its count includes its share of the bonds, so a formally empty shell has one too.", "Energies are from the valence-band top, and states are counted down to −12 eV, or −17 for Pa 6d and Se 4p. A shell may have gaps between its marks, so its centre is a mean and needn't be a level. Weight in a distant band can pull a mark far out, and the centre too.", "In reality the 5f states of Pa are much changed by spin–orbit coupling and by correlation, which are left out, so their figures are only a rough guide.", "The shares of the highest filled and the lowest empty state are means over any states that are degenerate with them. Those within 0.3 eV can differ, since a flatter band nearby can outweigh that state.", "The rest of the states lies in shells that aren't named, such as most elements' outer s, or in no orbital, as between the atoms. Most metals' empty p shells aren't projected on, so their neighbours' counts and shares take in part of that weight.", "The d shell of Pa is wide enough to take in part of the neighbours' states, so its weight in the filled states can be too high.", "These states are calculated without spin–orbit coupling, which would split Se 4p.", "The remaining notes are on the crystal's structure and ground state.", "Few compounds of Pa have been made, so a missing competing phase is likelier than usual.", "The gap in r²SCAN is typically 20 to 30% too narrow, by our tests.", "With spin–orbit coupling a gap in r²SCAN is usually too narrow, so it needn't be nearer the real one than the gap without."], "values": {"filled_shells": {"Pa 6d": {"electrons_per_atom": 2.9, "centre_eV": null, "lower_mark_eV": null, "upper_mark_eV": -1.5}, "Pa 5f": {"electrons_per_atom": 1.7, "centre_eV": -1.11, "lower_mark_eV": -2.6, "upper_mark_eV": -0.5}, "Se 4p": {"electrons_per_atom": 4.8, "centre_eV": -1.68, "lower_mark_eV": -3.0, "upper_mark_eV": -0.4}}, "shares_within_0.3_eV_of_the_valence_band_top_percent": {"Se 4p": 92, "Pa 5f": 4, "Pa 6d": 1, "the rest": 2}, "shares_within_0.3_eV_of_the_conduction_band_bottom_percent": {"Pa 5f": 94, "Se 4p": 3, "Pa 6d": 1, "the rest": 2}, "shares_of_the_highest_filled_state_percent": {"Se 4p": 89, "Pa 5f": 9, "the rest": 2}, "shares_of_the_lowest_empty_state_percent": {"Pa 5f": 98, "the rest": 2}}, "structure": {"cell": {"a": 12.747, "b": 5.543, "c": 7.766, "beta": 109.97}, "sites": [["Li", "2a", 0, 0, 0], ["Li", "4i", 0.3069, 0, 0.1785], ["Li", "4i", 0.3086, 0, 0.6335], ["Pa", "2c", 0, 0, 0.5], ["Se", "2d", 0, 0.5, 0.5], ["Se", "4i", 0.1512, 0, 0.3178], ["Se", "4i", 0.1697, 0, 0.8304]], "relaxed_in": "r²SCAN", "starting_structure": "a calculated one from the Alexandria database"}, "ground_state": {"method": "r²SCAN", "program": "our DFT code", "energy_above_hull_meV_per_atom": 41, "magnetic_order": "none"}, "notes_on_the_results": {"notes": ["Part of Pa 6d lies far down, among the s bands, which pull its lower mark down to −11.9 eV, and can pull its centre too, which comes out at −3.89 eV, so neither is given as a value."]}, "run_times": {"this_property": ["Our DFT code, r²SCAN single point with density of states (11 atoms, 100 k-points, 968-point k-mesh for the density of states): 43 s on 16 vCPUs (Intel Xeon)."]}}